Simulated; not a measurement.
{"formula": "GdNiP", "space_group": "P6_3/mmc", "property": "surface energy and work function", "of": {"face": "(1 0 -1 4)", "termination": "NiP, with 2 Gd at 0.43 Å beneath it as cut"}, "method": {"name": "r²SCAN on a slab", "program": "dft", "known_error": "In our r²SCAN tests on four faces of Fe and Ni, work functions were 0.25 to 1.0 eV too low, and Fe's mean surface energy matched measurement; other magnets' are untested."}, "notes": ["The slab was started in the crystal's magnetic order, and no other was tried at the face.", "The surface stress is rough: in our test on one face of a metal, it went from 0.8 to 1.9 N/m with the mesh and the thickness.", "The moments are sizes, for each element's outermost atoms, however deep those lie. Each is within a sphere whose radius is about 0.4 of its atom's shortest bond, so a change in that bond at the face changes the value by that alone.", "The cut breaks 14.9 Gd–Ni (2.98 to 3.00 Å), 14.9 Gd–P (2.98 to 3.00 Å) and 5.0 Ni–P (2.24 Å) bonds per nm², for the two new faces together.", "The slab is bare and stoichiometric. A learned potential (PET-OMat, with Tb for Gd) chose its cut and starting positions, from which r²SCAN relaxed it. A reconstruction may have been missed, and no other thickness was tried.", "The remaining notes are on the crystal's structure and ground state.", "r²SCAN can choose the wrong magnetic order in a metal."], "values": {"surface_energy_J_per_m2": 1.39, "work_function_eV": 3.59, "tensile_surface_stress_averaged_over_directions_N_per_m": 0.7, "outer_atoms_move_out_from_slab_middle_A": {"Ni": -0.21, "P": -0.16}, "moment_within_spheres_of_topmost_atoms_μB": {"Gd": 7.12}, "their_moment_within_spheres_in_the_crystal_μB": {"Gd": 7.12}}, "structure": {"cell": {"a": 3.887, "c": 15.821}, "sites": [["Gd", "2a", 0, 0, 0], ["Gd", "2b", 0, 0, 0.25], ["Ni", "4f", "1/3", "2/3", 0.1259], ["P", "4f", "1/3", "2/3", 0.624]], "relaxed_in": "r²SCAN", "starting_structure": "a calculated one from the Open Quantum Materials Database", "slab": {"atoms": 60, "thickness_A": 12.8, "surface_cell": {"a": 3.89, "b": 20.78, "gamma": 90.0}}}, "ground_state": {"method": "r²SCAN", "program": "dft", "energy_above_hull_meV_per_atom": 0, "magnetic_order": "ferromagnetic"}, "run_times": {"this_property": ["The learned potential PET-OMat, first guess at the structure, which DFT may not use (12 atoms): 17 s on 4 vCPUs (AMD EPYC).", "The learned potential PET-OMat, screening and relaxations of candidate slabs, 3 runs (at most 96 atoms): from 26 s (1 face) to 3.5 min (13 faces) on 16 vCPUs, summing to 4.8 min.", "r²SCAN relaxation in a fixed cell, 6 runs (spin-polarised, cell with vacuum): from 22 s (12 atoms, 100 k-points, 4 steps) to 4.2 min (60 atoms, 20 k-points, 5 steps) on 16 vCPUs (AMD EPYC), summing to 14 min.", "r²SCAN single point, 8 runs (spin-polarised): from 23 s (12 atoms, 196 k-points, cell with vacuum) to 4.9 min (60 atoms, 42 k-points, cell with vacuum) on 16 vCPUs (AMD EPYC), summing to 18 min.", "r²SCAN single point (12 atoms, 1,092 k-points, spin-polarised): 3.0 min on 16 vCPUs (AMD EPYC).", "r²SCAN single point (24 atoms, 630 k-points, spin-polarised): 6 s on one H100 GPU.", "Together these used 11 vCPU-hours and 6 s of an H100.", "These runs were for 6 cuts of its faces together."]}}